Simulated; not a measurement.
{"subject": "A step of wet etching: the Ge–O bond of Ge(OH)₃–OGe(OH)₃, attacked in water by water, with 4 further water molecules", "context": "The cluster is a free molecule that stands for one site of GeO₂, with no lattice to hold it. The etchant is met in rinses and every aqueous bath. Clusters and etchants are crossed systematically, so this needn't be a workable etch, and one step's rate isn't a film's etch rate.", "cluster_smiles": "[OH][Ge]([OH])([OH])[O:2][Ge:1]([OH])([OH])[OH]", "etchant_smiles": "[OH2:3]", "numbered_atoms": "1 is the centre, 2 leaves it, and 3 or an atom like it attacks. Protons on N, O, S and halogens are free to move, so the names are of the starting forms.", "total_charge": 0, "method": {"search": "A learned potential (OrbMol-v2), with a correction for the solvent that we fitted to DFT, searched at random for the complexes, intermediates and saddles, with protons passing directly or by way of the other molecules. It kept only paths on which the named etchant breaks the named bond, though a water may bind the centre too, and which leave the cluster's other bonds whole. So an attack by another of the molecules, on another bond or on a capping group may be faster. Most of that search ran on a quicker network that we taught to copy the potential, which then refined the lowest. All structures are closed shells, so no path by way of radicals, or of the solid's own electrons and holes, was searched.", "structures_and_vibrations": "B3LYP-D4 in PySCF, in a C-PCM continuum of water with SMD's radii (but at least 2 Å for metals), then converged the lowest candidates, followed each saddle downhill to both its ends by relaxations in short steps, and gave the vibrations, by differences of its forces. Its basis is def2-SVP on H to F, and def2-TZVP on heavier atoms without the main groups' f functions, with diffuse functions on N, chalcogens and halogens. Every structure, vibration and energy here is from DFT or beyond. ", "energies": "Final energies are single points by PySCF, in the def2-TZVPD basis with density fitting, in SMD's continuum of water at 25 °C, with SMD18's radii for Br and I and at least 2 Å for each metal. Elements past Kr have def2's scalar-relativistic core potentials, and there is no other relativity, no spin–orbit coupling and no counterpoise correction. The second continuum is C-PCM, with 1.2 times the van der Waals radii (1.32 Å for H, and at least 2.4 Å for metals) and no surface tensions. The values in a vacuum are on the same structures. There most ions with two or more negative charges don't bind their last electrons, which only the basis holds in. CCSD(T) is a composite estimate of its basis limit in a vacuum, with ωB97M-V's solvation energy added: Hartree–Fock in quadruple zeta, MP2's correlation extrapolated from triple and quadruple zeta (both by PySCF), and Psi4's DLPNO-CCSD(T) less its local MP2 in triple zeta, with its normal cut-offs, but for a tight one on pairs and looser ones on triples. The bases are jun-cc-pV(n+d)Z for H, B to F and Al to Cl, cc-pwCVnZ for the d block, and aug-cc-pwCVnZ less its highest diffuse shell for the heavier p block, with core potentials from Cu on. The d block's outer cores and the heavier p block's d shells are correlated, and other cores are frozen. On 14 small reactions of ours, the local approximation was 0.014 eV (0.6% of their mean size) from canonical CCSD(T) on average, and at most 0.04 eV (3%), and bound every complex a little too weakly.", "charges_and_bond_orders": "Charges, Wiberg's bond orders (both in intrinsic atomic orbitals) and frontier levels are ωB97M-V's in SMD. Atoms are numbered by their lines in that point's own structure, and angles are in degrees.", "free_energies": "A free energy adds to each method's energy the zero-point and thermal terms of a rigid rotor and harmonic oscillator, with Grimme's free-rotor entropy for soft modes, at 1 mol/L. Each state is the lowest arrangement that was found for it, with no symmetry number or entropy of conformers, so values are for one bond. Changes of conformer and of hydrogen bonds, the moves of protons away from an intermediate's centre or within the reactants' and products' complexes, and a metal's uptake of water are all taken to be fast.", "barriers_and_rates": "The barrier is the largest rise in free energy along the path, from the separate reactants, their complex, or any intermediate that is reached before that rise's top. B3LYP-D4, with estimated thermal terms, judges which minima off the path are so reached. But where such a minimum seemed deep enough to raise the barrier, and its way in lay within about 30 kJ/mol of that top, ωB97M-V at 25 °C settles it for all methods. Every method's barrier is along the path that is lowest by ωB97M-V, which needn't be its own lowest. Rates are Eyring's, with no tunnelling or recrossing. The continuum is that of pure water at 25 °C at every temperature, which is a rough stand-in for a hot or concentrated bath, and its own entropy is counted in the energy. Bringing molecules together costs a gas's entropy here, so a barrier from the separate reactants probably grows too fast with temperature, by roughly 15 kJ/mol in 100 K, and these rates give no reliable activation energy."}, "known_errors": "These calculations missed their check against measurements, in every method. On 31 measured rates of molecules in water, ωB97M-V's barriers are 13 kJ/mol (17%) off on average, which is over a hundredfold in rate. It orders 49 of 53 clearly different pairs of molecules' rates rightly, but its differences are about as far off as the measured ones are large. Against 19 etch rates of Si, Ge and their compounds, each taken as one site's barrier, it's 27 kJ/mol (30%) off, and orders only 16 of 21 clear pairs rightly, so it doesn't predict selectivities. Its 22 activation energies are 30 kJ/mol (51%) too low on average. No molecule tested an oxidation, fluoride's attack on Si, or any bond of Si or Ge but Si–O, and nothing tested HfO₂, ZrO₂, a low-k film or any III–V compound but AlN. In our own tests, three new searches in place of the one, with an earlier and less thorough way of following them up, moved 102 barriers by 4 kJ/mol (6%) on average, 13 of them by over 10, and by at most 26. Converging and vibrating the structures again in a triple-zeta basis on every atom moved 21 smaller cases' barriers by 1.2 kJ/mol (1.4%) on average, and by at most 4. The forces leave out the grid's response. Adding it, on a finer grid, moved 34 structures' free energies by 0.3 kJ/mol on average (0.4% of a typical barrier), and by at most 3.", "separate_reactants": {"about": "The zero of every level is the cluster alone at 1 mol/L, and the etchant together with its waters at 11.1 mol/L, which is pure water's 55.3 shared among such clusters, each in the continuum.", "cluster": {"centre": "Ge6", "centre's_charge": 1.8, "centre's_neighbours": [{"atoms": "Ge6–O5", "group": "O(Ge), which leaves", "length_ang": 1.78, "bond_order": 0.73, "charge": -0.94, "hydrogen_bonds_accepted": 0}, {"atoms": "Ge6–O7", "group": "OH", "length_ang": 1.769, "bond_order": 0.79, "charge": -0.87, "hydrogen_bonds_accepted": 0, "angle_from_the_leaving_atom": 110}, {"atoms": "Ge6–O8", "group": "OH", "length_ang": 1.774, "bond_order": 0.78, "charge": -0.88, "hydrogen_bonds_accepted": 0, "angle_from_the_leaving_atom": 110}, {"atoms": "Ge6–O9", "group": "OH", "length_ang": 1.768, "bond_order": 0.79, "charge": -0.87, "hydrogen_bonds_accepted": 0, "angle_from_the_leaving_atom": 111}], "highest_filled_eV": -11.494, "lowest_empty_eV": 0.254}, "etchant_with_its_waters": {"molecules": "5 H₂O", "highest_filled_eV": -11.423, "imaginary_modes_counted_as_real_per_cm": ["6i"]}}, "mechanism": "associative: the centre takes a new group, and the bond breaks afterwards", "lowest_path_found": [{"point": "the reactants' complex", "molecules": "Ge₂H₆O₇ + 5 H₂O", "free_energy_at_25_C_kJ_per_mol": {"ωB97M-V": 7.5, "PBE0-D3(BJ)": 4.3, "r²SCAN-D4": -1.3, "LC-ωPBE-D3(BJ)": 12.9, "ωB97M-V in C-PCM": 11.7}, "energy_without_thermal_terms_by_ωB97M-V_kJ_per_mol": -73.6, "centre": "Ge6", "centre's_charge": 1.77, "centre's_neighbours": [{"atoms": "Ge6–O5", "group": "O(Ge), which leaves", "length_ang": 1.778, "bond_order": 0.72, "charge": -0.94, "hydrogen_bonds_accepted": 0}, {"atoms": "Ge6–O7", "group": "OH", "length_ang": 1.769, "bond_order": 0.8, "charge": -0.89, "hydrogen_bonds_accepted": 0, "angle_from_the_leaving_atom": 110}, {"atoms": "Ge6–O8", "group": "OH", "length_ang": 1.756, "bond_order": 0.83, "charge": -0.89, "hydrogen_bonds_accepted": 0, "angle_from_the_leaving_atom": 108}, {"atoms": "Ge6–O9", "group": "OH", "length_ang": 1.784, "bond_order": 0.74, "charge": -0.86, "hydrogen_bonds_accepted": 1, "angle_from_the_leaving_atom": 110}]}, {"point": "saddle 1", "what": "Between the two ends of its descents, Ge6–O14 forms.", "unstable_mode_per_cm": "59i", "that_mode_mostly_changes": ["Ge6–O14"], "free_energy_at_25_C_kJ_per_mol": {"ωB97M-V": 20.6, "PBE0-D3(BJ)": 22.2, "r²SCAN-D4": 14.0, "LC-ωPBE-D3(BJ)": 27.2, "ωB97M-V in C-PCM": 21.6}, "energy_without_thermal_terms_by_ωB97M-V_kJ_per_mol": -52.4, "note": "By ωB97M-V, with the thermal terms, it lies under a neighbouring minimum, and so is no barrier from that side.", "centre": "Ge6", "centre's_charge": 1.75, "centre's_neighbours": [{"atoms": "Ge6–O5", "group": "O(Ge), which leaves", "length_ang": 1.774, "bond_order": 0.73, "charge": -0.94, "hydrogen_bonds_accepted": 0}, {"atoms": "Ge6–O7", "group": "OH", "length_ang": 1.78, "bond_order": 0.76, "charge": -0.86, "hydrogen_bonds_accepted": 0, "angle_from_the_leaving_atom": 118}, {"atoms": "Ge6–O8", "group": "OH", "length_ang": 1.777, "bond_order": 0.78, "charge": -0.86, "hydrogen_bonds_accepted": 0, "angle_from_the_leaving_atom": 114}, {"atoms": "Ge6–O9", "group": "OH", "length_ang": 1.807, "bond_order": 0.69, "charge": -0.85, "hydrogen_bonds_accepted": 1, "angle_from_the_leaving_atom": 99}, {"atoms": "Ge6–O14", "group": "OH₂", "length_ang": 2.529, "bond_order": 0.16, "charge": -0.78, "hydrogen_bonds_accepted": 0, "angle_from_the_leaving_atom": 82}]}, {"point": "intermediate 1", "what": "an adduct", "molecules": "Ge₂H₈O₈ + 4 H₂O", "free_energy_at_25_C_kJ_per_mol": {"ωB97M-V": 23.1, "PBE0-D3(BJ)": 25.9, "r²SCAN-D4": 14.9, "LC-ωPBE-D3(BJ)": 30.2, "ωB97M-V in C-PCM": 24.9}, "energy_without_thermal_terms_by_ωB97M-V_kJ_per_mol": -56.6, "centre": "Ge6", "centre's_charge": 1.73, "centre's_neighbours": [{"atoms": "Ge6–O5", "group": "O(Ge), which leaves", "length_ang": 1.788, "bond_order": 0.71, "charge": -0.95, "hydrogen_bonds_accepted": 0}, {"atoms": "Ge6–O7", "group": "OH", "length_ang": 1.798, "bond_order": 0.73, "charge": -0.88, "hydrogen_bonds_accepted": 0, "angle_from_the_leaving_atom": 121}, {"atoms": "Ge6–O8", "group": "OH", "length_ang": 1.792, "bond_order": 0.75, "charge": -0.87, "hydrogen_bonds_accepted": 0, "angle_from_the_leaving_atom": 115}, {"atoms": "Ge6–O9", "group": "OH", "length_ang": 1.849, "bond_order": 0.63, "charge": -0.86, "hydrogen_bonds_accepted": 1, "angle_from_the_leaving_atom": 94}, {"atoms": "Ge6–O11", "group": "OH₂", "length_ang": 2.123, "bond_order": 0.33, "charge": -0.71, "hydrogen_bonds_accepted": 0, "angle_from_the_leaving_atom": 87}]}, {"point": "saddle 2", "what": "Between the two ends of its descents, H27 moves from O10 to O13.", "unstable_mode_per_cm": "452i", "that_mode_mostly_changes": ["O10–H27", "O13–H27"], "free_energy_at_25_C_kJ_per_mol": {"ωB97M-V": 40.2, "PBE0-D3(BJ)": 35.5, "r²SCAN-D4": 19.4, "LC-ωPBE-D3(BJ)": 43.4, "ωB97M-V in C-PCM": 45.9}, "energy_without_thermal_terms_by_ωB97M-V_kJ_per_mol": -36.9, "note": "By ωB97M-V, with the thermal terms, it lies under a neighbouring minimum, and so is no barrier from that side.", "centre": "Ge6", "centre's_charge": 1.72, "centre's_neighbours": [{"atoms": "Ge6–O5", "group": "O(Ge), which leaves", "length_ang": 1.824, "bond_order": 0.64, "charge": -0.92, "hydrogen_bonds_accepted": 1}, {"atoms": "Ge6–O7", "group": "OH", "length_ang": 1.803, "bond_order": 0.74, "charge": -0.88, "hydrogen_bonds_accepted": 0, "angle_from_the_leaving_atom": 117}, {"atoms": "Ge6–O8", "group": "OH", "length_ang": 1.882, "bond_order": 0.59, "charge": -0.88, "hydrogen_bonds_accepted": 1, "angle_from_the_leaving_atom": 95}, {"atoms": "Ge6–O9", "group": "OH", "length_ang": 1.819, "bond_order": 0.69, "charge": -0.85, "hydrogen_bonds_accepted": 1, "angle_from_the_leaving_atom": 116}, {"atoms": "Ge6–O10", "group": "OH", "length_ang": 1.95, "bond_order": 0.49, "charge": -0.78, "hydrogen_bonds_accepted": 1, "angle_from_the_leaving_atom": 86}], "other_changing_bonds": [{"atoms": "O10–H27", "length_ang": 1.27, "bond_order": 0.37}, {"atoms": "O13–H27", "length_ang": 1.157, "bond_order": 0.47}]}, {"point": "intermediate 2", "what": "an adduct", "molecules": "Ge₂H₇O₈⁻ + H₃O⁺ + 3 H₂O", "free_energy_at_25_C_kJ_per_mol": {"ωB97M-V": 51.6, "PBE0-D3(BJ)": 48.3, "r²SCAN-D4": 32.0, "LC-ωPBE-D3(BJ)": 57.9, "ωB97M-V in C-PCM": 59.3}, "energy_without_thermal_terms_by_ωB97M-V_kJ_per_mol": -37.3, "centre": "Ge6", "centre's_charge": 1.71, "centre's_neighbours": [{"atoms": "Ge6–O5", "group": "O(Ge), which leaves", "length_ang": 1.956, "bond_order": 0.48, "charge": -0.93, "hydrogen_bonds_accepted": 1}, {"atoms": "Ge6–O7", "group": "OH", "length_ang": 1.806, "bond_order": 0.73, "charge": -0.88, "hydrogen_bonds_accepted": 0, "angle_from_the_leaving_atom": 89}, {"atoms": "Ge6–O8", "group": "OH", "length_ang": 1.842, "bond_order": 0.64, "charge": -0.83, "hydrogen_bonds_accepted": 2, "angle_from_the_leaving_atom": 87}, {"atoms": "Ge6–O9", "group": "OH", "length_ang": 1.821, "bond_order": 0.68, "charge": -0.86, "hydrogen_bonds_accepted": 1, "angle_from_the_leaving_atom": 87}, {"atoms": "Ge6–O10", "group": "OH", "length_ang": 1.86, "bond_order": 0.63, "charge": -0.93, "hydrogen_bonds_accepted": 0, "angle_from_the_leaving_atom": 178}]}, {"point": "saddle 3", "what": "Between the two ends of its descents, H21 moves from O10 to O5.", "unstable_mode_per_cm": "614i", "that_mode_mostly_changes": ["O10–H21", "O5–H21"], "free_energy_at_25_C_kJ_per_mol": {"ωB97M-V": 40.7, "PBE0-D3(BJ)": 36.7, "r²SCAN-D4": 22.6, "LC-ωPBE-D3(BJ)": 43.8, "ωB97M-V in C-PCM": 40.5}, "energy_without_thermal_terms_by_ωB97M-V_kJ_per_mol": -29.6, "note": "By ωB97M-V, with the thermal terms, it lies under a neighbouring minimum, and so is no barrier from that side.", "centre": "Ge6", "centre's_charge": 1.73, "centre's_neighbours": [{"atoms": "Ge6–O5", "group": "OH(Ge), which leaves", "length_ang": 1.992, "bond_order": 0.43, "charge": -0.85, "hydrogen_bonds_accepted": 0}, {"atoms": "Ge6–O7", "group": "OH", "length_ang": 1.818, "bond_order": 0.68, "charge": -0.84, "hydrogen_bonds_accepted": 1, "angle_from_the_leaving_atom": 86}, {"atoms": "Ge6–O8", "group": "OH", "length_ang": 1.86, "bond_order": 0.64, "charge": -0.93, "hydrogen_bonds_accepted": 0, "angle_from_the_leaving_atom": 177}, {"atoms": "Ge6–O9", "group": "OH", "length_ang": 1.814, "bond_order": 0.69, "charge": -0.85, "hydrogen_bonds_accepted": 1, "angle_from_the_leaving_atom": 86}, {"atoms": "Ge6–O12", "group": "OH", "length_ang": 1.803, "bond_order": 0.73, "charge": -0.88, "hydrogen_bonds_accepted": 0, "angle_from_the_leaving_atom": 84}], "other_changing_bonds": [{"atoms": "O5–H21", "length_ang": 1.194, "bond_order": 0.43}, {"atoms": "O10–H21", "length_ang": 1.227, "bond_order": 0.4}]}, {"point": "intermediate 3", "what": "an adduct", "molecules": "Ge₂H₈O₈ + 4 H₂O", "free_energy_at_25_C_kJ_per_mol": {"ωB97M-V": 31.9, "PBE0-D3(BJ)": 32.9, "r²SCAN-D4": 21.3, "LC-ωPBE-D3(BJ)": 39.8, "ωB97M-V in C-PCM": 31.9}, "energy_without_thermal_terms_by_ωB97M-V_kJ_per_mol": -46.0, "centre": "Ge6", "centre's_charge": 1.74, "centre's_neighbours": [{"atoms": "Ge6–O5", "group": "OH(Ge), which leaves", "length_ang": 2.107, "bond_order": 0.33, "charge": -0.81, "hydrogen_bonds_accepted": 0}, {"atoms": "Ge6–O7", "group": "OH", "length_ang": 1.792, "bond_order": 0.75, "charge": -0.87, "hydrogen_bonds_accepted": 0, "angle_from_the_leaving_atom": 86}, {"atoms": "Ge6–O8", "group": "OH", "length_ang": 1.803, "bond_order": 0.7, "charge": -0.85, "hydrogen_bonds_accepted": 1, "angle_from_the_leaving_atom": 82}, {"atoms": "Ge6–O9", "group": "OH", "length_ang": 1.811, "bond_order": 0.69, "charge": -0.84, "hydrogen_bonds_accepted": 1, "angle_from_the_leaving_atom": 84}, {"atoms": "Ge6–O11", "group": "OH", "length_ang": 1.834, "bond_order": 0.67, "charge": -0.92, "hydrogen_bonds_accepted": 0, "angle_from_the_leaving_atom": 176}]}, {"point": "saddle 4", "what": "Between the two ends of its descents, Ge6–O5 breaks.", "unstable_mode_per_cm": "40i", "that_mode_mostly_changes": ["O5–Ge6"], "free_energy_at_25_C_kJ_per_mol": {"ωB97M-V": 25.8, "PBE0-D3(BJ)": 28.9, "r²SCAN-D4": 20.3, "LC-ωPBE-D3(BJ)": 32.5, "ωB97M-V in C-PCM": 21.5}, "energy_without_thermal_terms_by_ωB97M-V_kJ_per_mol": -41.8, "note": "By ωB97M-V, with the thermal terms, it lies under a neighbouring minimum, and so is no barrier from that side.", "centre": "Ge6", "centre's_charge": 1.77, "centre's_neighbours": [{"atoms": "Ge6–O5", "group": "OH(Ge), which leaves", "length_ang": 2.589, "bond_order": 0.12, "charge": -0.85, "hydrogen_bonds_accepted": 0}, {"atoms": "Ge6–O7", "group": "OH", "length_ang": 1.782, "bond_order": 0.74, "charge": -0.84, "hydrogen_bonds_accepted": 1, "angle_from_the_leaving_atom": 76}, {"atoms": "Ge6–O8", "group": "OH", "length_ang": 1.795, "bond_order": 0.72, "charge": -0.83, "hydrogen_bonds_accepted": 1, "angle_from_the_leaving_atom": 77}, {"atoms": "Ge6–O9", "group": "OH", "length_ang": 1.791, "bond_order": 0.75, "charge": -0.88, "hydrogen_bonds_accepted": 0, "angle_from_the_leaving_atom": 177}, {"atoms": "Ge6–O14", "group": "OH", "length_ang": 1.774, "bond_order": 0.78, "charge": -0.87, "hydrogen_bonds_accepted": 0, "angle_from_the_leaving_atom": 74}], "other_imaginary_modes_counted_as_real_per_cm": ["24i"]}, {"point": "the products' complex", "molecules": "2 GeH₄O₄ + 4 H₂O", "free_energy_at_25_C_kJ_per_mol": {"ωB97M-V": 10.8, "PBE0-D3(BJ)": 3.2, "r²SCAN-D4": -1.7, "LC-ωPBE-D3(BJ)": 14.9, "ωB97M-V in C-PCM": 17.6}, "energy_without_thermal_terms_by_ωB97M-V_kJ_per_mol": -70.0, "centre": "Ge6", "centre's_charge": 1.78, "centre's_neighbours": [{"atoms": "Ge6–O5", "group": "OH(Ge), which leaves", "length_ang": 5.267, "bond_order": 0, "charge": -0.89, "hydrogen_bonds_accepted": 0}, {"atoms": "Ge6–O7", "group": "OH", "length_ang": 1.764, "bond_order": 0.81, "charge": -0.89, "hydrogen_bonds_accepted": 0}, {"atoms": "Ge6–O8", "group": "OH", "length_ang": 1.78, "bond_order": 0.75, "charge": -0.85, "hydrogen_bonds_accepted": 1}, {"atoms": "Ge6–O9", "group": "OH", "length_ang": 1.778, "bond_order": 0.78, "charge": -0.87, "hydrogen_bonds_accepted": 0}, {"atoms": "Ge6–O14", "group": "OH", "length_ang": 1.773, "bond_order": 0.77, "charge": -0.86, "hydrogen_bonds_accepted": 1}]}], "barrier": {"at_25_C_kJ_per_mol": {"ωB97M-V": 51.6, "PBE0-D3(BJ)": 48.3, "r²SCAN-D4": 33.4, "LC-ωPBE-D3(BJ)": 57.9, "ωB97M-V in C-PCM": 59.3}, "range_over_the_methods_kJ_per_mol": 25.9, "that_range_as_percent_of_ωB97M-V's_barrier": 50, "by_ωB97M-V_it_runs": "from the separate reactants to intermediate 2", "its_parts_by_ωB97M-V_kJ_per_mol": {"energy_in_a_vacuum": -51.4, "the_continuum": 14.1, "zero_point_energy": 22.7, "thermal_enthalpy": -10.7, "minus_T_times_entropy": 76.9}, "the_same_rise_by_the_structures'_B3LYP-D4_kJ_per_mol": 40.1}, "rates": [{"celsius": 25, "barrier_by_ωB97M-V_kJ_per_mol": 51.6, "log10_of_the_rate_per_second_in_pure_water": {"ωB97M-V": 3.8, "PBE0-D3(BJ)": 4.3, "r²SCAN-D4": 6.9, "LC-ωPBE-D3(BJ)": 2.6, "ωB97M-V in C-PCM": 2.4}}, {"celsius": 80, "barrier_by_ωB97M-V_kJ_per_mol": 65.4, "log10_of_the_rate_per_second_in_pure_water": {"ωB97M-V": 3.2, "PBE0-D3(BJ)": 3.7, "r²SCAN-D4": 6.1, "LC-ωPBE-D3(BJ)": 2.3, "ωB97M-V in C-PCM": 2.1}}, {"celsius": 160, "barrier_by_ωB97M-V_kJ_per_mol": 85.4, "log10_of_the_rate_per_second_in_pure_water": {"ωB97M-V": 2.7, "PBE0-D3(BJ)": 3.0, "r²SCAN-D4": 5.0, "LC-ωPBE-D3(BJ)": 1.9, "ωB97M-V in C-PCM": 1.7}}], "net_reaction": {"about": "That bond's reaction with the neutral reagent, between separate molecules in the continuum with no explicit water, each at 1 mol/L but for water, which is pure. Against eight measured equilibria, ωB97M-V's net reactions are 28 kJ/mol (109%) too favourable for the four in which HF replaces a borate's OH, and 6 (47%) off on average for the rest.", "smiles": "O + [OH][Ge]([OH])([OH])[O][Ge]([OH])([OH])[OH] >> [OH][Ge]([OH])([OH])[OH] + [OH][Ge]([OH])([OH])[OH]", "free_energy_at_25_C_kJ_per_mol": {"ωB97M-V": -7.4, "PBE0-D3(BJ)": -7.2, "r²SCAN-D4": -7.9, "LC-ωPBE-D3(BJ)": -6.9, "CCSD(T)": -6.5, "ωB97M-V in C-PCM": -3.5}, "energy_without_thermal_terms_by_ωB97M-V_kJ_per_mol": 12.1}, "other_saddles_or_held_points": {"about": "These are the structures' own B3LYP-D4 energies, with no thermal terms, above the reactants' complex. None is on the paths above.", "list": [{"between": ["intermediate 1", "a side reaction's product"], "is_a_saddle": true, "energy_kJ_per_mol": 54.1, "changing_bonds_ang": ["Ge–O 2.77", "O–H 1.46", "O–H 1.26", "O–H 1.16", "O–H 1.05"]}, {"between": ["the reactants' complex", "intermediate 2"], "is_a_saddle": true, "energy_kJ_per_mol": 60.1, "changing_bonds_ang": ["Ge–O 1.96", "O–H 1.35", "O–H 1.10", "O–H 1.06", "O–H 1.44"]}, {"between": ["intermediate 3", "intermediate 1"], "is_a_saddle": true, "energy_kJ_per_mol": 77.2, "changing_bonds_ang": ["O–H 1.50", "O–H 1.23", "O–H 1.19", "O–H 1.04"]}]}, "starts_in_the_search": 33461, "series": ["Ge–OGe(OH)₃, with OH or F on the centre, in which what changes is the number of F groups on the centre", "Ge(OH)₃ bound to a bridge or a halogen, in which what changes is the group that leaves", "M(OH)₃–OM(OH)₃, in which what changes is the element M", "Ge(OH)₃–OGe(OH)₃ with each etchant"], "structures_ang": {"the separate cluster": ["O -1.713 0.677 0.645", "Ge -0.489 -0.357 1.429", "O 0.066 0.239 2.997", "O -1.063 -1.975 1.843", "O 0.837 -0.387 0.258", "Ge 0.955 0.186 -1.424", "O 2.352 1.255 -1.607", "O -0.570 0.955 -1.904", "O 1.410 -1.136 -2.508", "H -2.595 0.633 1.051", "H 0.411 1.146 2.950", "H -1.401 -2.460 1.071", "H 2.268 2.072 -1.087", "H -1.192 0.974 -1.143", "H 0.725 -1.821 -2.571"], "the reactants' complex": ["O 1.616 -1.139 -0.915", "Ge -0.125 -1.479 -0.913", "O -0.847 -1.440 -2.527", "O -0.197 -3.109 -0.207", "O -1.053 -0.332 0.062", "Ge -0.755 0.695 1.483", "O -1.068 -0.215 2.968", "O -1.888 2.036 1.433", "O 0.911 1.331 1.437", "O -0.677 1.343 -2.769", "O 0.297 -2.574 2.559", "O 1.609 1.573 -1.231", "O -2.493 2.641 -1.124", "O 2.435 -0.903 1.778", "H 1.773 -0.185 -1.136", "H -0.886 -0.491 -2.806", "H -1.061 -3.538 -0.326", "H -0.622 -1.097 2.922", "H -2.109 2.290 0.493", "H 1.547 0.590 1.645", "H -0.568 1.753 -3.641", "H 0.177 1.498 -2.294", "H 0.298 -3.337 3.158", "H 0.081 -2.927 1.668", "H 1.407 1.672 -0.270", "H 2.360 2.157 -1.418", "H -2.410 3.588 -1.314", "H -1.856 2.200 -1.737", "H 2.317 -1.090 0.821", "H 1.788 -1.509 2.200"], "saddle 1": ["O -1.976 0.725 0.751", "Ge -0.471 0.332 1.651", "O -0.696 -1.242 2.396", "O -0.174 1.447 2.980", "O 0.899 0.305 0.522", "Ge 1.244 1.167 -0.989", "O -0.127 1.865 -1.885", "O 2.644 0.526 -1.876", "O 1.966 2.672 -0.296", "O -2.317 -1.212 -1.159", "O -1.292 -3.099 0.510", "O 1.271 -3.042 -0.514", "O 1.014 3.671 2.046", "O 0.304 -0.942 -2.019", "H -1.921 1.587 0.304", "H -0.929 -1.952 1.742", "H 0.270 2.286 2.668", "H -0.604 1.198 -2.403", "H 2.390 -0.242 -2.413", "H 2.187 3.335 -0.968", "H -3.150 -1.192 -1.654", "H -2.350 -0.463 -0.517", "H -1.797 -2.550 -0.140", "H -1.854 -3.857 0.730", "H 0.396 -3.183 -0.082", "H 1.841 -2.697 0.190", "H 1.391 3.350 1.189", "H 1.781 3.932 2.578", "H 0.718 -1.689 -1.520", "H -0.657 -1.034 -1.824"], "intermediate 1": ["O 0.419 1.525 -1.816", "Ge -1.110 1.175 -0.978", "O -1.577 2.441 0.167", "O -2.406 1.150 -2.172", "O -0.998 -0.359 -0.095", "Ge 0.061 -1.784 -0.303", "O 1.548 -1.692 -1.310", "O -0.151 -3.076 0.921", "O -1.045 -2.585 -1.550", "O -0.041 0.085 3.225", "O 1.365 -0.897 1.118", "O 2.220 1.504 0.268", "O -2.129 -1.153 -3.556", "O 0.428 2.534 2.043", "H 1.169 1.540 -1.174", "H -0.895 2.549 0.876", "H -1.691 -1.707 -2.855", "H 1.347 -2.001 -2.208", "H 0.445 -2.962 1.677", "H -0.736 -3.467 -1.806", "H -0.978 -0.169 3.218", "H 0.272 -0.110 4.123", "H 0.864 -0.597 1.920", "H 1.788 -0.068 0.764", "H 3.139 1.810 0.301", "H 1.719 2.029 0.941", "H -2.342 0.332 -2.739", "H -1.466 -1.058 -4.256", "H 0.255 1.735 2.596", "H 0.524 3.276 2.659"], "saddle 2": ["O 2.180 -2.466 0.732", "Ge 1.579 -1.148 -0.291", "O 2.349 0.325 0.371", "O 1.943 -1.397 -2.003", "O -0.151 -0.887 -0.053", "Ge -1.382 -0.322 -1.274", "O -2.914 -1.265 -1.400", "O -0.640 -1.274 -2.718", "O -1.003 1.236 -2.133", "O -2.135 0.736 0.181", "O -0.765 -1.275 2.604", "O 0.998 2.587 -0.753", "O -0.656 2.314 1.280", "O 0.934 0.890 2.821", "H 1.977 -3.343 0.367", "H 3.320 0.287 0.377", "H 1.062 -1.391 -2.475", "H -3.525 -1.033 -0.684", "H -0.972 -2.184 -2.740", "H -0.690 1.037 -3.030", "H -2.922 1.231 -0.098", "H -0.406 -2.144 2.840", "H 0.360 2.126 -1.347", "H -0.646 -1.209 1.628", "H -0.012 2.558 0.544", "H 1.607 1.880 -0.454", "H -1.368 1.556 0.775", "H -0.089 1.804 1.944", "H 0.392 0.066 2.882", "H 1.575 0.702 2.106"], "intermediate 2": ["O 1.130 -0.974 -1.387", "Ge -0.541 -1.502 -0.984", "O -0.468 -2.976 -0.020", "O -1.452 -1.937 -2.445", "O -1.320 -0.139 -0.160", "Ge -1.509 1.599 -1.036", "O -2.431 2.186 0.402", "O 0.331 1.687 -1.040", "O -2.282 0.709 -2.424", "O -1.715 3.219 -1.926", "O -0.365 0.028 2.189", "O 1.611 1.394 1.369", "O 0.897 -2.255 2.266", "O 2.817 -1.072 0.786", "H 1.122 -2.779 3.050", "H 0.016 -2.836 0.830", "H -1.889 -1.105 -2.740", "H -2.545 1.487 1.064", "H 0.618 2.461 -1.550", "H -2.474 1.323 -3.150", "H -1.554 3.968 -1.333", "H -0.832 -0.056 1.263", "H 0.444 0.644 1.968", "H 0.052 -0.878 2.358", "H 1.213 1.582 0.482", "H 2.226 0.644 1.202", "H 1.748 -1.946 1.860", "H 1.103 0.011 -1.425", "H 2.323 -1.135 -0.068", "H 3.726 -1.351 0.599"], "saddle 3": ["O 0.349 0.493 -2.513", "Ge -1.078 0.600 -1.488", "O -1.770 2.224 -1.410", "O -2.186 -0.544 -2.296", "O -0.742 0.047 0.178", "Ge -0.599 1.081 1.874", "O 1.082 1.505 1.329", "O -0.541 2.093 3.434", "O -1.994 2.062 1.255", "O 0.182 -2.189 0.161", "O 2.460 0.855 -0.868", "O -0.876 -0.516 2.664", "O -1.226 -3.133 -1.910", "O 2.719 -1.837 -0.543", "H 1.176 0.680 -1.994", "H -1.965 2.404 -0.455", "H 1.991 1.152 -0.042", "H 1.496 2.119 1.956", "H 0.166 1.801 4.029", "H -2.179 2.795 1.864", "H -0.279 -1.053 0.204", "H 1.150 -2.105 -0.088", "H 3.166 1.497 -1.033", "H -0.276 -2.628 -0.613", "H 3.353 -2.042 0.162", "H -0.913 -0.392 3.625", "H -0.693 -3.394 -2.677", "H -1.622 -2.265 -2.156", "H -3.106 -0.454 -1.996", "H 2.756 -0.855 -0.653"], "intermediate 3": ["O 3.350 -0.397 -0.912", "Ge 2.041 0.153 0.129", "O 2.552 -0.038 1.806", "O 1.613 1.813 -0.297", "O 0.635 -0.953 -0.179", "Ge -0.205 -1.552 -2.016", "O -0.920 -2.923 -1.110", "O 1.522 -1.567 -2.531", "O -1.046 0.050 -1.939", "O -1.043 -0.886 1.783", "O -0.817 -2.083 -3.662", "O -0.420 2.637 1.318", "O -2.309 1.009 0.253", "O 0.466 0.938 3.256", "H 2.925 -0.882 -1.660", "H 1.873 0.328 2.430", "H 0.887 2.172 0.277", "H -0.687 -2.927 -0.169", "H 1.592 -1.775 -3.477", "H -1.557 0.183 -2.754", "H -1.682 -0.260 1.372", "H -0.574 -0.345 2.457", "H -0.029 -0.946 0.602", "H -1.759 -2.312 -3.640", "H -1.206 2.168 0.936", "H -0.656 3.576 1.370", "H -1.914 0.671 -0.592", "H -3.236 1.215 0.062", "H 0.141 1.694 2.709", "H 0.463 1.238 4.178"], "saddle 4": ["O -1.257 2.309 2.143", "Ge -1.423 0.998 0.958", "O -2.975 1.295 0.169", "O -1.441 -0.587 1.751", "O -0.039 1.150 -0.154", "Ge 2.389 1.288 0.734", "O 1.397 1.304 2.215", "O 2.353 -0.301 -0.100", "O 4.049 1.468 1.379", "O -3.700 -0.997 -1.091", "O -1.306 -2.334 -1.469", "O 0.462 -2.141 0.591", "O -0.370 -0.003 -2.534", "O 2.187 2.688 -0.337", "H -0.329 2.290 2.452", "H -3.282 0.480 -0.314", "H -0.736 -1.185 1.394", "H 1.953 1.328 3.011", "H 3.238 -0.704 -0.090", "H 4.703 1.638 0.682", "H -4.041 -0.837 -1.984", "H -2.868 -1.510 -1.224", "H -0.666 -2.399 -0.718", "H -1.283 -3.191 -1.922", "H 0.882 -2.879 1.057", "H 1.187 -1.510 0.353", "H 0.484 -0.140 -2.972", "H -0.680 -0.906 -2.280", "H 1.268 2.686 -0.660", "H -0.155 0.703 -1.042"], "the products' complex": ["O -3.209 1.992 1.515", "Ge -1.782 1.477 0.597", "O -2.154 0.165 -0.543", "O -0.520 1.000 1.760", "O -1.350 2.928 -0.312", "Ge 2.145 -1.002 -0.026", "O 2.135 -1.901 1.492", "O 1.772 0.697 0.351", "O 3.748 -1.187 -0.772", "O -0.402 0.052 -2.639", "O -0.330 -1.571 2.656", "O -1.404 -2.293 0.200", "O 0.916 2.206 -1.708", "O 1.003 -1.738 -1.166", "H -3.669 1.254 1.945", "H -1.932 -0.750 -0.195", "H 0.358 0.908 1.299", "H 1.273 -1.810 1.975", "H 1.573 1.260 -0.445", "H 4.457 -0.789 -0.240", "H -1.154 0.121 -1.998", "H -0.787 -0.169 -3.500", "H -0.500 -0.611 2.497", "H -0.522 -1.740 3.590", "H -1.127 -2.194 1.138", "H -0.556 -2.254 -0.295", "H 1.469 2.747 -2.291", "H -0.524 2.788 -0.838", "H 0.568 -1.089 -1.781", "H 0.506 1.502 -2.268"]}, "run_times": ["search by a learned potential (OrbMol-v2) plus a model of solvation, 3 runs (30 atoms): 690 to 924 s each on 32 vCPUs (AMD EPYC, Intel Xeon).", "convergence of saddles, with the descents to their ends, by B3LYP-D4 in C-PCM water, in PySCF, 13 runs (30 atoms): 718 to 2,832 s each on 16 vCPUs (AMD EPYC, Intel Xeon).", "relaxation of the lowest candidates by B3LYP-D4 in C-PCM water, in PySCF, 7 runs (30 atoms): 583 to 1,043 s each on 16 vCPUs (AMD EPYC, Intel Xeon).", "vibrations by B3LYP-D4 in C-PCM water, in PySCF, 9 runs (30 atoms): 914 to 1,759 s each on 32 vCPUs (AMD EPYC, Intel Xeon).", "def2-TZVPD single points in PySCF, in four functionals in SMD water, and in ωB97M-V also in C-PCM and a vacuum, 16 runs (30 atoms): 770 to 1,421 s each on 8 vCPUs (AMD EPYC, Intel Xeon).", "search by a learned potential (OrbMol-v2) plus a model of solvation, 2 runs (15 atoms): 130 to 538 s each on 16 vCPUs (AMD EPYC).", "relaxation of the lowest candidates by B3LYP-D4 in C-PCM water, in PySCF (15 atoms): 366 s on 8 vCPUs (Intel Xeon).", "vibrations by B3LYP-D4 in C-PCM water, in PySCF (15 atoms): 256 s on 16 vCPUs (AMD EPYC).", "relaxation of the lowest candidates by B3LYP-D4 in C-PCM water, in PySCF, 3 runs (3 to 15 atoms): 17 to 165 s each on 4 vCPUs (AMD EPYC, Intel Xeon).", "vibrations by B3LYP-D4 in C-PCM water, in PySCF, 3 runs (3 to 15 atoms): 7 to 242 s each on 4 vCPUs (AMD EPYC).", "search by a learned potential (OrbMol-v2) plus a model of solvation, 2 runs (3 to 9 atoms): 10 to 198 s each on 4 vCPUs (AMD EPYC, Intel Xeon).", "def2-TZVPD single points in PySCF, in four functionals in SMD water, and in ωB97M-V also in C-PCM and a vacuum, 4 runs (3 to 15 atoms): 18 to 336 s each on 4 vCPUs (AMD EPYC)."]}